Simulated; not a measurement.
{"formula": "BaZn2(SeO3)2Cl2", "space_group": "R-3m", "property": "band gap under pressure", "method": {"name": "r²SCAN, from cells of slightly less and more volume with the shape and atoms relaxed, at 0 K", "program": "dft", "known_error": "In our tests of r²SCAN on nine mostly stiff crystals without moments, the gap's dE/d ln V was on average 1.0 eV from the measured one and its dE/dP 7 meV per GPa, though a soft crystal's error per GPa can be many times that."}, "notes": ["The remaining notes are on the crystal's structure and ground state.", "The gap in r²SCAN is typically 20 to 30% too narrow, by our tests."], "caution": "Some of these results are doubtful; see the notes after them.", "values": {"gap_slope_with_pressure_meV_per_GPa": null, "gap_slope_with_log_volume_eV": null, "least_direct_gap_slope_with_log_volume_eV": null, "hydrostatic_bulk_modulus_GPa": 55.6}, "structure": {"cell": {"a": 5.512, "c": 24.672}, "sites": [["Ba", "3a", 0, 0, 0], ["Zn", "6c", 0, 0, 0.2327], ["Se", "6c", 0, 0, 0.4261], ["Cl", "6c", 0, 0, 0.1416], ["O", "18h", 0.1568, 0.8432, 0.3929]], "relaxed_in": "r²SCAN", "starting_structure": "a calculated one from the Open Quantum Materials Database"}, "ground_state": {"method": "r²SCAN", "program": "dft", "energy_above_hull_meV_per_atom": 0, "band_gap_eV": 4.73, "magnetic_order": "none"}, "notes_on_the_results": {"notes": ["With 2% less and more volume (steps of 0.02 in ln V), and the shape and atoms relaxed, the pressure changes by +1.18 and −1.05 GPa, which is a bulk modulus of 55.6 GPa. Each 1% of volume changes a by 0.23% and c by 0.53%.", "The r²SCAN gap changes by −38 meV when squeezed and by +19 meV when stretched. Those make no single slope. The squeezed side alone gives a dE/d ln V of 1.89 eV and the stretched side 0.95, and neither counts as a result.", "The least direct gap changes by +38 meV when squeezed and by −66 meV when stretched. Those make no single slope. The squeezed side alone gives a dE/d ln V of −1.92 eV and the stretched side −3.31, and neither counts as a result.", "In this method a strain lowers the structure's energy, so it is mechanically unstable, and these results are for it with its symmetry kept."]}, "run_times": {"this_property": ["r²SCAN relaxation in a fixed cell, 5 runs (13 atoms, 196 k-points): from 8 s (2 steps) to 16 s (5 steps) on 16 vCPUs (Intel Xeon), summing to 59 s.", "r²SCAN single point with band energies, 3 runs (13 atoms, 49 k-points): from 14 s (bands at 28 k-points) to 14 s (bands at 27 k-points) on 4 vCPUs (Intel Xeon), summing to 42 s.", "Together these used 19 vCPU-minutes."]}}